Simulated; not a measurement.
{"formula": "Ag3BO3", "space_group": "P6_3/mmc", "property": "electric field gradients and quadrupole couplings", "method": {"name": "r²SCAN+rVV10", "program": "dft", "known_error": "In our tests on 74 crystals, 83 quadrupole couplings of various elements lay typically 10% from the measured ones, and within 25% four times in five, though small ones can be far off."}, "notes": ["The gradients are for atoms at rest. Vzz is the tensor's principal value of largest size. A coupling is the size of eQVzz/h, for the isotope's tabulated quadrupole moment Q (Stone, IAEA, INDC(NDS)-0833, 2021).", "The remaining notes are on the crystal's structure and ground state.", "r²SCAN+rVV10 puts Cu's and Ag's filled d levels too high, so such a compound's gap is typically 0.8 to 1.5 eV too narrow, and can close."], "caution": "Some of these results are doubtful; see the notes after them.", "structure": {"cell": {"a": 6.466, "c": 5.252}, "sites": [["Ag", "6h", 0.8248, 0.6496, 0.25], ["B", "2c", "1/3", "2/3", 0.25], ["O", "6h", 0.2108, 0.4216, 0.25]], "relaxed_in": "r²SCAN+rVV10", "starting_structure": "a calculated one from the Alexandria database"}, "values": {"sites": {"Ag": {"Vzz_1e21_V_per_m2": -15.6, "asymmetry": 0.88}, "B": {"Vzz_1e21_V_per_m2": 2.58, "asymmetry": 0.0, "Vzz_axis": "along c", "isotope": "11B", "quadrupole_coupling_size_MHz": 2.53, "highest_NQR_line_MHz": 1.26}, "O": {"Vzz_1e21_V_per_m2": 4.95, "asymmetry": 0.18, "isotope": "17O", "quadrupole_coupling_size_MHz": 3.07, "highest_NQR_line_MHz": 0.914}}}, "ground_state": {"method": "r²SCAN+rVV10", "program": "dft", "energy_above_hull_meV_per_atom": 93, "magnetic_order": "none"}, "notes_on_the_results": {"notes": ["By Löwdin's projections, B's p orbital along the axis of Vzz holds 0.61 electrons, and the two across it 0.64 each on average. These counts move charge from anions to cations, so they compare only between sites with like neighbours, and to about 0.03 electron. In our tests an imbalance of under 0.2 electron followed the gradient poorly.", "At Ag and O, a coarser mesh of k-points may change the gradient by up to a quarter, or by 0.04 × 10²¹ V/m² where it is small.", "Where the asymmetry is near 1, Vzz's sign and axis say little.", "The remaining notes are on the crystal's structure and ground state.", "The crystal's strongest bonds, judged by their lengths, formed layers before its relaxation, and now form a three-dimensional network.", "Another structure of this formula, a measured one (COD 1509894) in space group R-3c, lies 87 meV per atom below the crystal."]}, "run_times": {"this_property": ["r²SCAN+rVV10 single point with electric field gradients, 2 runs (14 atoms): 9 s (1,200 k-points) and 12 s (640 k-points) on 16 vCPUs (Intel Xeon).", "r²SCAN+rVV10 single point (14 atoms, 640 k-points): 8 s on 16 vCPUs (Intel Xeon).", "Together these used 7.7 vCPU-minutes."]}}